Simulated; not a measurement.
{"formula": "MnTa2O6", "space_group": "P4_2/mnm", "property": "band gap and magnetic moments under pressure", "method": {"name": "r²SCAN+U (U = 1.7 eV on Mn), from cells of slightly less and more volume with the shape and atoms relaxed, at 0 K", "program": "dft", "known_error": "In our tests of r²SCAN on nine mostly stiff crystals without moments, the gap's dE/d ln V was on average 1.0 eV from the measured one and its dE/dP 7 meV per GPa, though a soft crystal's error per GPa can be many times that, and those tests say nothing of a magnet's slopes."}, "notes": ["The slopes leave out spin–orbit coupling, which can change them.", "The remaining notes are on the crystal's structure and ground state.", "In our tests on oxides of divalent Mn or Ni, the gap in r²SCAN with a U was mostly too narrow, by up to 1.8 eV.", "r²SCAN+U can choose the wrong magnetic order, or give one to a crystal that really has none."], "structure": {"cell": {"a": 4.78, "c": 9.317}, "sites": [["Mn", "2a", 0, 0, 0], ["Ta", "4e", 0, 0, 0.3324], ["O", "4f", 0.3151, 0.3151, 0], ["O", "8j", 0.293, 0.293, 0.3182]], "relaxed_in": "r²SCAN+U (U = 1.7 eV on Mn)", "starting_structure": "a calculated one from the Materials Project"}, "values": {"gap_slope_with_pressure_meV_per_GPa": -29.0, "gap_slope_with_log_volume_eV": 5.65, "least_direct_gap_slope_with_log_volume_eV": 5.65, "log_moment_slope_with_log_volume": 0.12, "hydrostatic_bulk_modulus_GPa": 195}, "ground_state": {"method": "r²SCAN+U", "program": "dft", "energy_above_hull_meV_per_atom": 10, "band_gap_eV": 2.32, "band_gap_with_spin_orbit_eV": 2.31, "magnetic_order": "antiferromagnetic"}, "notes_on_the_results": {"notes": ["With 2% less and more volume (steps of 0.02 in ln V), and the shape and atoms relaxed, in the same magnetic order, the pressure changes by +4.07 and −3.72 GPa, which is a bulk modulus of 195 GPa. Each 1% of volume changes a by 0.39% and c by 0.23%.", "The r²SCAN+U gap changes by −115 meV when squeezed and by +111 meV when stretched, so dE/d ln V is 5.65 eV and dE/dP is −29.0 meV per GPa.", "The gap stays direct, so the least direct gap has nearly the same slope.", "The integral of the spin density's size, which is 0.55 μB per atom, changes by −0.25% when squeezed and by +0.23% when stretched, so d ln m/d ln V is 0.12.", "The remaining notes are on the crystal's structure and ground state.", "The crystal lies 10 meV per atom above another structure of this formula, a measured one (COD 8103683) in space group Pbcn."]}, "run_times": {"this_property": ["r²SCAN+U relaxation in a fixed cell, 6 runs (36 atoms, 90 k-points, spin-polarised): from 47 s (2 steps) to 86 s (5 steps) on 16 vCPUs (AMD EPYC), summing to 6.6 min.", "r²SCAN+U single point with band energies, 3 runs (36 atoms, 90 k-points, spin-polarised): from 60 s (bands at 65 k-points) to 77 s (bands at 53 k-points) on 16 vCPUs (AMD EPYC), summing to 3.3 min.", "Together these used 2.6 vCPU-hours."]}}